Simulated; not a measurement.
{"formula": "Bi2Te3", "space_group": "C2/m", "property": "point defect", "of": {"defect": "interstitial H"}, "method": {"name": "r²SCAN+rVV10 supercell at one k-point, searched from several starting structures in PBEsol, corrected for its size, and set against HSE06's band edges", "program": "VASP 6.6.1, with our DFT code for the band edges and the permittivity, and pydefect 0.10.1 for the correction", "known_error": "Hydrogen's levels were 0.07 eV from measured ones on average in eight semiconductors; formation energies were 0.5 eV off for Schottky and Frenkel pairs, nearly all in halides, and a like calculation of neutral oxygen vacancies was 0.8 eV off."}, "notes": ["Charges from +1 to −1 were calculated, in a supercell of 50 atoms whose images lie 10.2 Å apart. There, at one mean-value k-point, away from Γ, VASP relaxed twelve defect structures with PBEsol, and then, with r²SCAN+rVV10, the best at each charge that the defect held. A relaxation stops, often at its first step in the second functional, once it is predicted to gain under 4 meV more in the first or 8 meV in the second, and that gain is counted. One that runs out of steps may have up to 50 meV left. The size correction (after Kumagai and Oba) uses a static permittivity of 20 to 104 by axis, from our DFT code's perturbation theory with r²SCAN. That functional gives this crystal a direct gap of only 0.52 eV, so the permittivity is a rough one, from a coarse k-mesh that avoids the points of high symmetry.", "H₂ is taken as no richer than at 1000 K and 1 bar, and all else is at 0 K.", "Only its likeliest places were calculated, so a lower one may have been missed. Only the nearest neighbours are listed, so longer bonds may be left out.", "The remaining notes are on the crystal's structure and ground state.", "Without spin–orbit coupling, the gap in r²SCAN+rVV10 of a compound of Pb, Bi or Po can be far wider than the real one, as it is in PbTe and Bi₂Te₃.", "With spin–orbit coupling a gap in r²SCAN+rVV10 is usually too narrow, so it needn't be nearer the real one than the gap without."], "structure": {"cell": {"a": 15.743, "b": 4.322, "c": 10.221, "beta": 94.42}, "sites": [["Bi", "4i", 0.0225, 0, 0.2891], ["Bi", "4i", 0.2319, 0, 0.6937], ["Te", "4i", 0.1737, 0, 0.1364], ["Te", "4i", 0.3641, 0, 0.5049], ["Te", "4i", 0.4288, 0, 0.1387]], "relaxed_in": "r²SCAN+rVV10", "starting_structure": "a calculated one from the Materials Cloud three-dimensional crystals database, as copied in the data set Massive Atomic Diversity"}, "values": {"host_band_gap_eV": 0.54, "stable_charges": [1, 0], "transition_levels": [{"charges": "+1/0", "above_valence_band_eV": 0.54, "below_conduction_band_eV": 0.0, "kind": "shallow donor"}], "formation_energy_with_fermi_level_at_valence_band_top_eV": {"+1": 0.84, "0": 1.38, "-1": 2.19}, "formation_energy_with_fermi_level_in_mid_gap_eV": 1.11, "growth_for_these_energies": {"favours_the_defect": "most", "chemical_potentials_from_elements_at_0_K_eV": {"H": -0.71}, "in_equilibrium_with": ["H₂ gas at 1000 K and 1 bar"]}}, "ground_state": {"method": "r²SCAN+rVV10", "program": "our DFT code", "energy_above_hull_meV_per_atom": 66, "magnetic_order": "none"}, "notes_on_the_results": {"notes": ["Aligned by the mean electrostatic potential, HSE06's valence-band top lies 0.17 eV below r²SCAN+rVV10's, and its conduction-band bottom 0.04 eV above r²SCAN+rVV10's, whose gap is 0.33 eV with the supercell's settings. Spin–orbit coupling is left out, and may narrow that gap by up to about 1 eV. Unless it is said below, a deep level stays put while those edges move, so its depth changes by that edge's shift.", "The level (+1/0) is shallow: no deeper state of its electron was found by a search that began in PBEsol, and a hydrogen-like model with a calculated band mass of 0.15 free-electron masses binds it by under 0.01 eV. No negative state was found to be stable in the gap (though the crossing (+1/−1) lies only 0.14 eV inside the conduction band).", "At a charge of +1, it has 1 Te at 1.72 Å.", "At a charge of −1 it or the atoms near it can rearrange, but the best such structure that was found misses being stable by 0.27 eV where it comes nearest: it has 2 Bi at 2.07 Å.", "The remaining notes are on the crystal's structure and ground state.", "The crystal lies 66 meV per atom above another structure of this formula, a measured one (COD 9012064) in space group R-3m."]}, "run_times": {"this_property": ["Our DFT code, r²SCAN single point, 2 runs (10 atoms): 9 s (36 k-points) and 16 s (120 k-points) on 4 vCPUs (AMD EPYC).", "Our DFT code, r²SCAN single point with band energies, 3 runs (10 atoms, 81 k-points): from 9 s (bands at 47 k-points) to 14 s (bands at 132 k-points) on 16 vCPUs, summing to 35 s.", "Our DFT code, r²SCAN single point with band energies, 2 runs (10 atoms): 14 s (60 k-points, bands at 4 k-points) and 16 s (81 k-points, bands at 20 k-points) on 4 vCPUs (AMD EPYC).", "Our DFT code, HSE06 single point with band energies (10 atoms, 60 k-points, bands at 8 k-points): 5.0 min on 16 vCPUs (Intel Xeon).", "Our DFT code, r²SCAN DFPT permittivity and Born charges with their ground state (10 atoms, 30 k-points): 2.4 min on 16 vCPUs (AMD EPYC).", "Our DFT code, r²SCAN DFPT Γ-point phonons with their ground state (10 atoms, 30 k-points): 7.5 min on 16 vCPUs (AMD EPYC).", "pydefect, finite-size charge corrections, 12 runs: 2 to 3 s each on 4 vCPUs (AMD EPYC), summing to 31 s.", "Its runs, timed or not, include those on the perfect crystal, and any on an element, but not those behind its hull of competing phases."]}}